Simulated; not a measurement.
{"fragment": "NH2", "formula": "H2N", "covered_by": "NH*, 12 in the cell, or 8.9 a nm²", "face": "Ru(10-15)", "about": "Part of a network of reactions for the thermal atomic layer deposition of Ru on itself. The slab was cut from the crystal at rev-vdW-DF2's lattice (a = 2.711, c = 4.276 Å), and is 7.2 Å thick, with its lowest 50% of atoms held. It has narrow (0001) terraces, between steps of both close-packed sorts. In rev-vdW-DF2's tests of this slab with Cl, CO and an adatom, a finer k-mesh than the energies' moved an energy of adsorption by up to 0.01 eV (0.6%), a wider cell (where the site was the same) by 0.01 eV (0.6%), and more held layers by 0.13 eV (7.0%), where the percentages are of those energies' mean size.", "method": "Plane-wave PAW DFT in our DFT code. rev-vdW-DF2 made the structures and vibrations, from starts that learned potentials proposed, and r²SCAN+rVV10, optB88-vdW and RPBE are single points on those structures. optB88-vdW is close kin to rev-vdW-DF2, so their agreement shows little. RPBE has no dispersion, so it binds large fragments too weakly, to the slab and to each other. A star marks what is adsorbed. Energies are electronic, with no zero-point energy unless they say so. PET-MAD ran with D3 dispersion. The slab is Ru80, with its lowest 40 atoms held, in a cell of 1.35 nm² by 22.5 Å, with a dipole correction. Its k-mesh is 2×2 shifted for structures and 3×3 for energies, which are extrapolated from a Gaussian smearing of 0.2 eV. Each energy had a search for lower electronic states. rev-vdW-DF2's also tested for a magnet, and the other methods have spin only where it found one. In a bond or a structure the slab's atoms are marked (s) and the layer's (l), and z is from the slab's highest atom under the layer alone. Atoms count as bonded within 1.22 times the sum of their covalent radii plus 0.1 Å, and hollows of different stacking aren't told apart. Wavenumbers are with the slab held still, so by the reduced mass the stretch of a bond to one of its atoms is too low, by up to about half where that atom is much the lighter. The layer is held still too, so the stretch of a heavy atom's bond to one of its light atoms can be several times too low. The layer's copies are spectators, and whatever the equation names is added to them. Every structure has that same count, which stay whole on the slab but are arranged anew, and its energy is taken against the layer alone, as its own search arranged it, which needn't be the lowest way. What is added can squeeze the spectators into the rest of a small cell, which can cost more than on a wide face at this coverage. Only a metal atom that is added, bare or in a complex, may bond to spectators, and not if one of its ligands is their like. Any other bond to one counts as another species, and so as another step. Whether such a layer would form, or last at a process's temperature, isn't tested here.", "the_layer_alone_in_rev-vdW-DF2": {"copies_by_their_bonds": {"N to 3 Ru": 8, "N to 4 Ru": 2, "N to 2 Ru": 2}}, "known_errors": ["Against 9 binding energies of H, O and small molecules on Ru, Rh and Ir, derived from measurements, the mean absolute error was 0.33 eV (29% of the mean size) in rev-vdW-DF2, 0.49 (43%) in r²SCAN+rVV10, 0.33 (29%) in optB88-vdW and 0.29 (25%) in RPBE. In rev-vdW-DF2, all of them were too strong. RPBE's error is mostly that of NH₃ and two alkanes, which it binds too weakly or not at all. In rev-vdW-DF2, 7 differences between them of over 0.2 eV (0.61 on average) were 25% off, and 100% had the right sign. So rev-vdW-DF2 missed our pass mark (0.2 eV and 25%, with differences under 50% off and 85% right in sign). Trends between faces are barely tested. No measured case had a halogen, a precursor or a large ligand, or was on Mo or a compound.", "That check is of clean faces. Among spectators only two values were checked, water's binding among O on Ru and CO's barrier to burning among O on Rh (with 0.44 of a layer, against the measured 0.5), and the mean absolute error was 0.18 eV (20% of the mean size) in rev-vdW-DF2, 0.33 (37%) in r²SCAN+rVV10, 0.18 (21%) in optB88-vdW and 0.27 (30%) in RPBE. These are too few for a pass.", "A lower arrangement may exist. A fragment that is no step's reactant has seldom had such a start.", "Of 161 random states and tops on covered faces, a search twice as long from another seed found one lower by over 0.1 eV for 29 (18%), by 1.12 eV at most, and only a higher one for 25. It found one for 1 of the 2 that had none.", "In 14 random cases with no spin in the narrower cells, VASP's r²SCAN+rVV10 gave the saddles' heights over their two ends within 0.008 eV of this program's on average (1.0% of their mean size), and 0.04 eV at worst."], "search": "The learned potential PET-MAD relaxed 64 starts, and then 32 changes to the lowest. Some were set aside, as a spectator broke up (10 starts). Another learned potential relaxed the lowest again. DFT relaxed 4 of the proposed structures.", "reaction": "NH3(g) → NH2* + 0.5 H2(g)", "its_energy_eV": {"covered": {"rev-vdW-DF2": -0.7, "r²SCAN+rVV10": -0.79, "optB88-vdW": -0.64, "RPBE": -0.06, "range": "0.73 eV, 133% of their mean size (0.15 eV without RPBE)", "signs": "agree"}, "clean": {"rev-vdW-DF2": -1.28, "r²SCAN+rVV10": -1.37, "optB88-vdW": -1.29, "RPBE": -0.83}}, "rise_from_the_clean_face_eV": {"rev-vdW-DF2": 0.58, "r²SCAN+rVV10": 0.58, "optB88-vdW": 0.65, "RPBE": 0.77, "range": "0.19 eV, 29% of their mean size (0.07 eV without RPBE)", "signs": "agree"}, "in_rev-vdW-DF2": {"bonded": "N to 2 Ru", "bonded_on_the_clean_face": "N to 2 Ru", "bonds_to_the_slab_Å": {"N1–Ru(s)": [2.09, 2.09]}, "own_bonds_Å": {"N1–H2": 1.02, "N1–H3": 1.02}, "bader_charge_e": -0.35, "bader_charges_e": {"N1": -1.04, "H2": 0.34, "H3": 0.35}, "work_function_eV": {"the_layer_alone": 3.42, "with_it": 3.28}, "wavenumbers_cm-1": "108 326 498 658 715 739 1483 3330 3422", "to_the_nearest_spectators_Å": ["N1–N(l) 3.17", "N1–N(l) 3.18", "N1–H(l) 3.21"], "structure_Å": "N1 0.00 0.00 1.43; H2 0.53 0.06 2.30; H3 -1.00 -0.11 1.64; Ru(s) 0.43 1.31 -0.14; Ru(s) 0.69 -1.19 -0.14; N(l) 1.35 2.80 0.79; N(l) 1.90 -2.46 0.79; H(l) -1.97 2.47 0.85"}, "run_times": ["a search for a fragment's layers with the learned potential PET-MAD (128 atoms): 2,091 s on 16 vCPUs (AMD EPYC).", "anneals by molecular dynamics, and relaxations with a learned potential, and not DFT (104 atoms): 143 s on one shared H100.", "relaxations with a learned potential, and not DFT, 2 runs (104 to 107 atoms): 1 to 3 s each on one shared H100.", "rev-vdW-DF2 relaxation of a slab in our DFT code, 8 runs (104 to 107 atoms): 121 to 229 s each on 16 vCPUs (AMD EPYC, Intel Xeon).", "rev-vdW-DF2 single point on a slab in our DFT code, with a search for lower electronic states, 3 runs (104 to 107 atoms): 117 to 538 s each on 16 vCPUs (AMD EPYC, Intel Xeon).", "a search for a fragment's poses with the learned potential PET-MAD (83 atoms): 108 s on 16 vCPUs (Intel Xeon).", "a search for a fragment's poses among spectators with the learned potential PET-MAD (107 atoms): 297 s on 16 vCPUs (AMD EPYC).", "r²SCAN+rVV10 single point on a slab in our DFT code, with a search for lower electronic states, 2 runs (104 to 107 atoms): 162 to 251 s each on 16 vCPUs (AMD EPYC).", "optB88-vdW single point on a slab in our DFT code, with a search for lower electronic states, 2 runs (104 to 107 atoms): 52 to 75 s each on 16 vCPUs (AMD EPYC).", "RPBE single point on a slab in our DFT code, with a search for lower electronic states, 2 runs (104 to 107 atoms): 80 to 111 s each on 16 vCPUs (Intel Xeon).", "rev-vdW-DF2 force constants of an adsorbate by finite differences in our DFT code (107 atoms): 348 s on 16 vCPUs (AMD EPYC)."]}